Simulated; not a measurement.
{"kind": "the pinning of a ferroelectric domain wall by a point defect", "material": "HfO₂", "phase": "the polar orthorhombic phase (Pca2₁), with its long axis a, its polar and spacer layers of oxygen stacked along b, and its polar axis c. Its non-polar parent is taken as the cubic fluorite", "condition": "on its own relaxed lattice", "wall": "180° wall on (100), with the tetragonal pattern reversed and the polar layers in register", "domains": "B is A under the operation (a,b,−c) about a cation's site of the cubic fluorite. The tetragonal pattern is the oxygen columns' alternating shift along a.", "route": "As the wall moves, the threefold oxygens pass through the cations' plane, into the next tetrahedron along c.", "defect": "Y in place of Hf paired with a vacancy of O, with a charge of +1", "site": "at (0, 0, 0) and (−0.25, −0.25, −0.25) of the non-polar parent's cell. The oxygen's site has 3 cation neighbours in A and 3 in B", "method": "Plane-wave PAW DFT at 0 K, with no applied field and no zero-point energy, in our DFT code, whose builds are named with the runs below. The main method is r²SCAN+rVV10, on whose forces the structures were relaxed. The periodic cell has 192 sites and two walls, and is 42 Å long. Its vectors are held at the clean cell's, midway through a step. The defect repeats every 7.1 Å along the wall, one to 51 Å², and every energy is for that area. A uniform background balances its charge, with no correction. Its images make a charged sheet, whose field can attract a wall that is more polarisable than a domain. One wall was put at 6 places, 2.6 Å apart. At each, the defect began on its own site, wherever the switching had carried that, and its diffusion wasn't searched. Deep in a domain the defect lies 11.1 Å or more from either wall. Each time DFT relaxed it, the learned potential PET-MAD then relaxed 11 shaken copies, and DFT tried the lowest other forms that it found, and those from the wall's other places, if any. PET-MAD also relaxed up to 28 starts each time with one nearby oxygen moved by about 1 Å. DFT tried up to three low forms from those, and any like forms from the other places, short of a hop, which lowered none of the structures. Switching carries one part of the defect along, and a wall that leaves it behind wasn't calculated. A wall's stated distance leaves out any slide or lean of under a fifth of a step. At its lowest place, the host's moves and any empty site count from a clean cell whose wall lies only about there, which can shift them by 0.1 Å or more. A climbing elastic band joins each place to the next. It began on the clean wall's path, and on another too where PET-MAD found a lower one from other orders of the moving rows. The values in r²SCAN, PBEsol, LDA and HSE06 are single points on the main method's structures, stretched to each one's own lattice, which tend to agree better than separate relaxations would. Our DFT code's energies are on a shifted 2×2×1 k-mesh, at a cutoff of 540 eV (510 in HSE06). Its search for lower electronic states was on for each of those points, which were closed shells, without spin.", "numerical_checks": "For 55 cases in AlN, GaN and ZnO, a cell of 1.5 or 2 times the area, with longer columns, changed 54 bindings by 0.012 eV on average (7% of their mean size, and 0.15 eV at most, though some under 0.04 eV rose by half or more), and one by 0.22 eV, or 46% (GaN's N vacancy with a charge of +3, which took another form in the wider cell). But the barrier through the defect, less the clean wall's, fell in 46 of the 47 that have one, on average by about 100% of its mean size, and in nine enough to change its sign. For three defects in PbTiO₃, at 2.25 times the area, those two changes were 27% and 87%. For six at HfO₂'s Pbca wall, at twice the area, they were 7% and 104%, and for a charged vacancy the second changed sign. At another of HfO₂'s (010) walls three bindings fell by 8 to 38%, most for a charged vacancy that had held the wall partway through a step. So barriers, and such bindings, hold only for the cell that is named. Other walls of fluorites, and the niobates, hadn't been compared so. In 16 cases VASP's bindings on the same structures differed by 4% on average. Three times as many shaken copies changed none of 15 defects in AlN, HfO₂ and PbTiO₃ by over 1 meV, but shakes can miss a lower form altogether. Only fluorites can have had such starts, and the method says if they did. ", "lab_check": "No measured wall energy, barrier or binding energy was found for HfO₂ or ZrO₂, so these values are unchecked. Of the first twelve 180° walls calculated in Hf₀.₅Zr₀.₅O₂, the main method's lowest is the one that is locally Pbca, which is the one that has been imaged (PMC8814215). That is a weak test, since earlier calculations agree. A preprint's line scans find more La at two of HfO₂'s walls than in the domains (arXiv:2603.15041), and our mark, set beforehand, was that La paired with a vacancy binds by over 0.05 eV at more than half of the walls. It does so at four of the six that were calculated, one of them by only 0.07 eV, and the other two give no binding, since the vacancy hops. That too is weak, as it tests only a sign, and our rule for telling a hop was settled after those runs.", "doubts": ["Some of these results are doubtful; see the notes after them."], "frame": "The wall lies in the xy plane, with the domain A above it and B below, and a step moves it upwards, so that B grows. From the non-polar parent, A's cations are shifted against its anions towards +x, and B's towards −x, and at a 90° wall both towards +z as well. A row is a line of atoms along x.", "energy_deep_in_B_less_that_deep_in_A_eV": {"r²SCAN+rVV10": -0.787, "r²SCAN": -0.739, "PBEsol": -0.674, "LDA": -0.758, "HSE06": -0.743}, "clean_wall's_barrier_eV": {"r²SCAN+rVV10": 0.097, "r²SCAN": 0.09, "PBEsol": 0.103, "LDA": 0.124, "HSE06": 0.097}, "as_the_wall_passes": {"states": ["defect deep in A", "wall 4.1 Å below the pair's middle, in a changed form", "top of band 1", "wall 1.9 Å below the pair's middle, after a hop", "top of band 2", "wall 0.7 Å below the pair's middle", "top of band 3", "wall 0.5 Å above the pair's middle, after a hop", "top of band 4", "wall 4.6 Å above the pair's middle", "top of band 5", "wall 7.2 Å above the pair's middle", "defect deep in B"], "energies_eV": {"r²SCAN+rVV10": [0.0, -0.589, -0.112, -1.126, -0.868, -1.147, -1.058, -1.81, -0.474, -0.658, -0.604, -0.755, -0.787], "r²SCAN": [0.0, -0.631, -0.157, -1.173, -0.96, -1.182, -1.075, -1.819, -0.435, -0.609, -0.563, -0.706, -0.739], "PBEsol": [0.0, -0.569, -0.126, -1.058, -0.83, -1.08, -0.991, -1.664, -0.363, -0.547, -0.491, -0.641, -0.674], "LDA": [0.0, -0.552, -0.089, -1.033, -0.748, -1.075, -1.015, -1.729, -0.418, -0.625, -0.551, -0.724, -0.758], "HSE06": [0.0, -0.689, -0.173, -1.219, -1.037, -1.238, -1.127, -1.899, -0.417, -0.606, -0.558, -0.707, -0.743]}}, "in_r²SCAN+rVV10": {"clean_wall_energy_mJ_per_m2": 268, "single_domain": {"lattice_Å": {"a": 5.231, "b": 5.018, "c": 5.043}, "change_of_polarisation_as_the_wall_passes_by_Berry_phases_µC_per_cm2": 136.1}, "deep_in_A": {"Y in place of Hf": {"distances_to_the_nearest_counter_ions_Å": [2.15, 2.22, 2.24, 2.26, 2.27, 2.32, 2.34, 3.29], "Bader_charge": 2.24}, "a vacancy of O": {"distances_of_the_nearest_counter_ions_from_the_empty_site_Å": [2.24, 2.32, 2.37, 3.24]}, "from_the_first_part_to_the_second_Å": [-1.82, 1.67, -2.1], "furthest_move_of_a_host_atom": "O, by 0.36 Å"}, "deep_in_B": {"Y in place of Hf": {"distances_to_the_nearest_counter_ions_Å": [2.23, 2.26, 2.31, 2.31, 2.34, 2.41, 2.46, 2.64], "Bader_charge": 2.26}, "a vacancy of O": {"distances_of_the_nearest_counter_ions_from_the_empty_site_Å": [2.11, 2.23, 2.33, 3.28]}, "from_the_first_part_to_the_second_Å": [-3.29, 1.66, -1.94], "furthest_move_of_a_host_atom": "O, by 1.01 Å"}, "at_the_lowest_of_the_wall's_places": {"note": "The defect has left its named site here."}}, "from_the_last_filled_level_to_the_first_empty_one_on_the_k-mesh_deep_in_A_deep_in_B_and_at_the_lowest_place_eV": {"about": "The charged sheet bends the bands across this cell, which can narrow these by 1 eV or more, and in a squat cell its images can widen them. So they're neither the crystal's gap nor a lone defect's level.", "r²SCAN+rVV10": [2.77, 3.41, 4.01], "HSE06": [3.78, 4.44, 5.05], "with_the_walls_and_no_defect": {"r²SCAN+rVV10": 4.75, "HSE06": 5.88}}, "structure_in_r²SCAN+rVV10": {"about": "The atoms within 3.9 Å of the first-named part of the defect at the lowest of the wall's places, in Å from it. It has hopped there, and a vacancy's centre is still its old site.", "atoms": ["Y 0.000 0.000 0.000", "O 0.925 1.182 1.627", "O -1.889 0.977 0.747", "O 1.300 -1.410 1.228", "O -1.247 -1.383 1.350", "O 1.396 -1.099 -1.461", "O -1.208 -1.495 -1.420", "O 1.561 1.482 -1.534", "O -1.607 1.505 -1.644", "Hf -2.531 -2.349 -0.038", "O -0.276 0.754 -3.364", "Hf 2.559 -2.340 -0.135", "Hf -2.488 0.010 2.452", "Hf 2.572 -0.012 2.375", "O 3.337 0.944 0.498", "Hf 0.192 -2.421 -2.596", "Hf -2.243 -0.119 -2.776", "Hf 0.047 -2.329 2.749", "Hf 0.053 2.635 -2.496", "O 0.813 -3.424 -0.916", "Hf -2.484 2.678 -0.135", "Hf 2.512 2.669 -0.038", "Hf 2.542 -0.054 -2.793", "Hf 0.046 2.679 2.765"]}, "notes_on_the_results": {"doubts": ["In 2 of the 13 states, which are marked below, an atom has entered the vacancy's cage of counter-ions or gone over halfway to its site, or lies over 1.8 Å off the clean wall's path. Their energies include that hop, so no binding, barrier or difference between the domains is given that would rest on them.", "In 1 of the 8 relaxed structures, which are marked below, a host atom lies over 1 Å from its place in the clean cell, so the defect has changed its form there. Any value that rests on them includes that change, which in so narrow a cell can take in a whole layer of oxygen. Such a layer can be half reversed, so the wall's stated distances are then only nominal, a lower form at one place may have been refused as another's, and one step's barrier isn't like for like with other defects'.", "At 3 of its places the flat wall was no minimum, and all or part of it moved with no barrier."]}, "run_times": ["r²SCAN+rVV10 relaxation of the unit cell in our DFT code, with starts or steps proposed by the learned potential PET-MAD, and its Berry phases (12 atoms): 73 s on 8 vCPUs (AMD EPYC).", "r²SCAN+rVV10 relaxations and elastic bands of a clean wall in our DFT code, with starts or steps proposed by the learned potential PET-MAD (96 atoms): 1,931 s on 8 vCPUs (AMD EPYC).", "r²SCAN+rVV10 single points in our DFT code, with a search for lower electronic states (96 atoms): 954 s on 8 vCPUs (AMD EPYC).", "r²SCAN+rVV10 relaxations and elastic bands of the clean wall in the defect's cell, in our DFT code, with starts or steps proposed by the learned potential PET-MAD (192 atoms): 2,864 s on 32 vCPUs (AMD EPYC).", "r²SCAN+rVV10 relaxations of the defect with the wall at one place, in our DFT code, with starts or steps proposed by the learned potential PET-MAD, 8 runs (191 atoms): 502 to 793 s each on 16 vCPUs (AMD EPYC, Intel Xeon).", "r²SCAN+rVV10 relaxations in our DFT code, where the defect's forms at the wall's places differed, from each other's, 2 runs (191 atoms): 3,191 to 3,362 s each on 16 vCPUs (AMD EPYC).", "a search by the learned potential PET-MAD for forms of the defect with one anion moved far, and r²SCAN+rVV10 relaxations in our DFT code of any low ones, 8 runs (191 atoms): 247 to 646 s each on 16 vCPUs (AMD EPYC, Intel Xeon).", "r²SCAN+rVV10 elastic bands of one step of the wall, in our DFT code, with starts or steps proposed by the learned potential PET-MAD, 5 runs (191 atoms): 1,836 to 4,343 s each on 16 vCPUs (Intel Xeon).", "r²SCAN+rVV10 single points in our DFT code, with a search for lower electronic states, 2 runs (191 to 192 atoms): 1,357 to 3,491 s each on 16 vCPUs (AMD EPYC).", "r²SCAN relaxation of the unit cell in our DFT code, with starts or steps proposed by the learned potential PET-MAD, and its Berry phases (12 atoms): 61 s on 8 vCPUs (AMD EPYC).", "r²SCAN single points in our DFT code, with a search for lower electronic states, 2 runs (191 to 192 atoms): 1,471 to 6,871 s each on 16 vCPUs (AMD EPYC, Intel Xeon).", "PBEsol relaxation of the unit cell in our DFT code, with starts or steps proposed by the learned potential PET-MAD, and its Berry phases (12 atoms): 63 s on 8 vCPUs (AMD EPYC).", "PBEsol single points in our DFT code, with a search for lower electronic states, 2 runs (191 to 192 atoms): 311 to 882 s each on 16 vCPUs (AMD EPYC, Intel Xeon).", "LDA relaxation of the unit cell in our DFT code, with starts or steps proposed by the learned potential PET-MAD, and its Berry phases (12 atoms): 55 s on 8 vCPUs (AMD EPYC).", "LDA single points in our DFT code, with a search for lower electronic states, 2 runs (191 to 192 atoms): 309 to 1,097 s each on 16 vCPUs (AMD EPYC, Intel Xeon).", "HSE06 relaxation of the unit cell in our DFT code, with starts or steps proposed by the learned potential PET-MAD (12 atoms): 63 s on 8 vCPUs (AMD EPYC).", "HSE06 single points in our DFT code, with a search for lower electronic states (192 atoms): 183 s on one H200.", "HSE06 single points in our DFT code, with a search for lower electronic states (191 atoms): 348 s on one H100."]}